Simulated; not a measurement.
{"formula": "Pd2PtZn3", "space_group": "P4/mmm", "property": "electric field gradients and quadrupole couplings", "method": {"name": "r²SCAN", "program": "our DFT code", "known_error": "These runs use's own PAW data, which differ from the ground state's."}, "notes": ["The gradients are for atoms at rest. Vzz is the tensor's principal value of largest size. A coupling is the size of eQVzz/h, for the isotope's tabulated quadrupole moment Q (Stone, IAEA, INDC(NDS)-0833, 2021). A site's number counts its element's sites in the structure's order.", "Spin–orbit coupling is left out, which can move the gradients at and beside Pt. In our tests it moved some heavy elements' by next to nothing, and Bi's in Bi₂Se₃ by over half.", "We haven't compared a gradient at Pt with measurement, so the known error doesn't cover it."], "caution": "Some of these results are doubtful; see the notes after them.", "values": {"sites": {"Pd": {"Vzz_1e21_V_per_m2": 5.61, "asymmetry": 0.0, "isotope": "105Pd", "quadrupole_coupling_size_MHz": 89.5, "highest_NQR_line_MHz": 26.9}, "Pt": {"Vzz_1e21_V_per_m2": 14.5, "asymmetry": 0.0, "Vzz_axis": "along c"}, "Zn1": {"Vzz_1e21_V_per_m2": -2.07, "asymmetry": 0.0, "isotope": "67Zn", "quadrupole_coupling_size_MHz": 6.11, "highest_NQR_line_MHz": 1.83}, "Zn2": {"Vzz_1e21_V_per_m2": -1.98, "asymmetry": 0.0, "isotope": "67Zn", "quadrupole_coupling_size_MHz": 5.83, "highest_NQR_line_MHz": 1.75}}}, "structure": {"cell": {"a": 2.877, "c": 10.149}, "sites": [["Pd", "2g", 0, 0, 0.3354], ["Pt", "1a", 0, 0, 0], ["Zn", "1d", 0.5, 0.5, 0.5], ["Zn", "2h", 0.5, 0.5, 0.1681]], "relaxed_in": "r²SCAN", "starting_structure": "a calculated one from the Alexandria database"}, "ground_state": {"method": "r²SCAN", "program": "our DFT code", "energy_above_hull_meV_per_atom": 6, "magnetic_order": "none"}, "notes_on_the_results": {"notes": ["By Löwdin's projections in our DFT code, Pt's d orbitals hold 9.31 electrons, and dxy + dx²−y² − (dxz + dyz)/2 − dz² is −0.07, with z along the axis of Vzz. These counts move charge from anions to cations, so they compare only between sites with like neighbours, and to about 0.03 electron. A positive imbalance makes Vzz more positive, but uneven p orbitals, which aren't counted, often outweigh it.", "The gradient at Pd and Pt is what is left of large parts that cancel. In our repeats of gradients over 0.3 × 10²¹ V/m² that passed our other checks, our DFT code's and VASP's sizes differed by over a quarter at 3 of 36 sites of Pd.", "At Pd, Zn1 and Zn2, a coarser mesh of k-points may change the gradient by up to a quarter, or by 0.04 × 10²¹ V/m² where it is small."]}, "run_times": {"this_property": ["Our DFT code, r²SCAN single point with electric field gradients (6 atoms, 4,704 k-points): 26 s on 4 vCPUs (Intel Xeon).", "Our DFT code, r²SCAN single point with electric field gradients on a coarser k-mesh as a check (6 atoms, 2,312 k-points): 15 s on 4 vCPUs (Intel Xeon).", "Our DFT code, r²SCAN single point (6 atoms, 1,014 k-points): 18 s on 4 vCPUs (AMD EPYC).", "Together these used 3.9 vCPU-minutes."]}}